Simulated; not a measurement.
{"formula": "YCo2Zn4", "space_group": "I4/mmm", "property": "magnetic moments under pressure", "method": {"name": "r²SCAN, from cells of slightly less and more volume with the shape and atoms relaxed, at 0 K", "program": "dft", "known_error": "In our tests of r²SCAN on three strongly magnetic metals, the net moment's fall with pressure was within 12% of the measured one in two of them, but three times too small in YFe₂, and in 29 crystals whose d ln m/d ln V was 1 or more, another meta-GGA found no magnetic order in half, and typically differed by a factor of two in the rest."}, "notes": ["The remaining notes are on the crystal's structure and ground state.", "r²SCAN puts the magnetic metals Cr, Fe and Co too low in energy beside many of their compounds, so one that has been made can seem unstable, most of all where that element is among its competing phases.", "r²SCAN can give a metal moments that are too large, or that the real one lacks, and can choose the wrong order."], "values": {"log_moment_slope_with_log_volume": 0.8, "hydrostatic_bulk_modulus_GPa": 112}, "structure": {"cell": {"a": 6.472, "c": 4.902}, "sites": [["Y", "2a", 0, 0, 0], ["Co", "4d", 0, 0.5, 0.25], ["Zn", "8h", 0.3069, 0.3069, 0]], "relaxed_in": "r²SCAN", "starting_structure": "a calculated one from the Alexandria database"}, "ground_state": {"method": "r²SCAN", "program": "dft", "energy_above_hull_meV_per_atom": 56, "magnetic_order": "antiferromagnetic"}, "notes_on_the_results": {"notes": ["With 2% less and more volume (steps of 0.02 in ln V), and the shape and atoms relaxed, in the same magnetic order, the pressure changes by +2.34 and −2.14 GPa, which is a bulk modulus of 112 GPa. Each 1% of volume changes a by 0.35% and c by 0.31%.", "The integral of the spin density's size, which is 0.61 μB per atom, changes by −1.65% when squeezed and by +1.57% when stretched, so d ln m/d ln V is 0.80."]}, "run_times": {"this_property": ["r²SCAN relaxation in a fixed cell, 6 runs (28 atoms, 240 k-points, spin-polarised): from 69 s (1 step) to 2.6 min (3 steps) on 16 vCPUs (AMD EPYC), summing to 11 min."]}}